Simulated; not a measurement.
{"formula": "SrMg30CoO32", "space_group": "P4/mmm", "property": "relaxed structure and formation energy", "method": {"name": "r²SCAN+U (U = 2.3 eV on Co)", "program": "dft", "known_error": "On oxides and halides with a U in our tests, it missed measured formation enthalpies by 0.03 eV per atom and volumes by 1% on average. Its competing phases and elements may have used any of our builds. Put on one zero, their energies agreed within 0.13 meV per atom in nine of ten, but about one magnetic run in fifty ended in another state."}, "notes": ["A learned potential took the relaxation's first steps, and DFT finished it. No distortion of lower symmetry was looked for, except any that an order of spins or orbitals brings, so the crystal may be unstable against one.", "The hull is built from a list of measured and predicted phases of these elements, in the same method. Most of those were relaxed by a learned potential and then loosely by DFT, which in a few left the potential's cell as it was.", "The energies of the metals with a U, and of O₂, F₂ and Cl₂, each have a shift that is fitted to measured formation enthalpies.", "A label such as Mg1 counts that element's sites, in the structure's order.", "The formation energy is relative to fcc Sr (ferromagnetic in r²SCAN, unlike the real metal; the moments lower that metal by about 8 meV per Sr atom), hcp Mg, Co's fitted energy and O₂'s fitted energy.", "In our tests on oxides, the gap in r²SCAN with a U missed measured ones by 0.5 eV on average, and was about as often too wide as too narrow.", "r²SCAN+U can choose the wrong magnetic order, or give one to a crystal that really has none."], "caution": "Some of these results are doubtful; see the notes after them.", "values": {"formation_energy_eV_per_atom": -2.948, "energy_above_hull_meV_per_atom": 43, "band_gap_eV": 3.12, "density_g_per_cm3": 3.75, "volume_Å3_per_atom": 9.59, "magnetic_order": "ferromagnetic", "kind_of_order_is_decided_in_this_method": false, "net_moment_μB_per_formula_unit": 3.0, "dimensions_of_bonding": 3, "is_polar": false, "nearest_neighbours_Å": {"Mg–O": 1.95, "Co–O": 1.96, "Sr–O": 2.29}, "neighbours": {"Sr": "6 O (2 at 2.29 and 4 at 2.30 Å) [SrO₆ octahedron]", "Mg1, Mg2 and Mg3": "6 O at 2.06 to 2.14 Å [MgO₆ octahedron]", "Mg4": "6 O (2 at 1.95, 2 at 2.15 and 2 at 2.16 Å) [MgO₆ octahedron, uneven bonds]", "Mg5, Mg6, Mg7 and Mg8": "6 O at 2.08 to 2.18 Å [MgO₆ octahedron, angles 86 to 97°]", "Co": "6 O (2 at 1.96 and 4 at 2.19 Å) [CoO₆ octahedron, uneven bonds]", "O1": "1 Co at 1.96 Å, 4 Mg at 2.18 Å and 1 Sr at 2.29 Å", "O2, O3, O6, O7 and O8": "6 Mg at 2.08 to 2.16 Å", "O4": "5 Mg (1 at 1.95 and 4 at 2.17 Å) and 1 Sr at 2.30 Å", "O5": "5 Mg (1 at 2.06, 2 at 2.08 and 2 at 2.13 Å) and 1 Co at 2.19 Å"}, "shortest_distances_of_other_pairs_Å": {"Mg–Mg": 2.94, "Mg–Co": 3.01, "Sr–Mg": 3.07}, "lowest_mixture_of_other_formulas": [{"formula": "MgO", "space_group": "Fm-3m", "share_of_atoms": 0.938, "formation_energy_eV_per_atom": -3.047, "structure_is_from": "the Materials Project"}, {"formula": "SrCoO2", "space_group": "Cmcm", "share_of_atoms": 0.062, "formation_energy_eV_per_atom": -2.158, "structure_is_from": "our own calculations"}], "energy_above_that_mixture_meV_per_atom": 43}, "structure": {"cell": {"a": 8.504, "c": 8.489}, "sites": [["Sr", "1a", 0, 0, 0], ["Mg", "1c", 0.5, 0.5, 0], ["Mg", "1d", 0.5, 0.5, 0.5], ["Mg", "2e", 0, 0.5, 0.5], ["Mg", "2f", 0, 0.5, 0], ["Mg", "4j", 0.2551, 0.2551, 0], ["Mg", "4k", 0.2501, 0.2501, 0.5], ["Mg", "8s", 0.2558, 0, 0.2552], ["Mg", "8t", 0.2506, 0.5, 0.2508], ["Co", "1b", 0, 0, 0.5], ["O", "2g", 0, 0, 0.2692], ["O", "2h", 0.5, 0.5, 0.2508], ["O", "4i", 0, 0.5, 0.2532], ["O", "4l", 0.2704, 0, 0], ["O", "4m", 0.2577, 0, 0.5], ["O", "4n", 0.2538, 0.5, 0], ["O", "4o", 0.2514, 0.5, 0.5], ["O", "8r", 0.2495, 0.2495, 0.2499]], "relaxed_in": "r²SCAN+U (U = 2.3 eV on Co)", "before_relaxation": {"source": "a calculated one from the Materials Project", "space_group": "P4/mmm", "cell": {"a": 8.612, "c": 8.578}, "sites": [["Sr", "1a", 0, 0, 0], ["Mg", "1c", 0.5, 0.5, 0], ["Mg", "1d", 0.5, 0.5, 0.5], ["Mg", "2e", 0, 0.5, 0.5], ["Mg", "2f", 0, 0.5, 0], ["Mg", "4j", 0.2552, 0.2552, 0], ["Mg", "4k", 0.2499, 0.2499, 0.5], ["Mg", "8s", 0.2561, 0, 0.2557], ["Mg", "8t", 0.2507, 0.5, 0.251], ["Co", "1b", 0, 0, 0.5], ["O", "2g", 0, 0, 0.2709], ["O", "2h", 0.5, 0.5, 0.2507], ["O", "4i", 0, 0.5, 0.2531], ["O", "4l", 0.2701, 0, 0], ["O", "4m", 0.2581, 0, 0.5], ["O", "4n", 0.2538, 0.5, 0], ["O", "4o", 0.2514, 0.5, 0.5], ["O", "8r", 0.2494, 0.2494, 0.2499]]}}, "notes_on_the_results": {"notes": ["Another state ties with parallel spins, which are shown by convention.", "Through its 6 O, Sr shares edges with 12 Mg, and corners with 4 Mg and 2 Co. Through its 6 O, each Mg shares edges with 0 to 1 Sr, 10 to 12 Mg and 0 to 1 Co, and corners with 0 to 2 Sr, 4 to 6 Mg (Mg–O–Mg 173 to 180°) and 0 to 2 Co. Through its 6 O, Co shares edges with 12 Mg, and corners with 2 Sr and 4 Mg.", "No other structure of this formula was found to lie lower.", "The magnetic order is undecided, since the lowest states are too close to rank with confidence. The spins lie 8.5 Å or more apart and hardly couple, so they would be paramagnetic at all but the lowest temperatures.", "The gap depends on the order: in r²SCAN+U and on the same k-points, another state, with opposed spins and no net moment, has a gap that is 0.23 eV wider.", "Occupations of the d shells' natural orbitals, out of 1 for each spin, with U = 2.3 eV on Co: Co, majority 1.00 × 4, 0.99 and minority 0.99 × 2, 0.16, 0.10, 0.05.", "The electrons with a U may settle in several states, and this is the lowest that a search found in this cell. The orbitals with a U have less symmetry than the starting structure, and the atoms were free to follow.", "Whether the band gap is direct is left open, since the calculated cell is nearly 32 copies of a smaller one, whose bands it folds together."]}, "run_times": {"relaxation_and_ground_state": ["The learned potential PET-OMat, first guess at the structure, which DFT may not use (64 atoms): 12 s on 4 vCPUs (AMD EPYC).", "r²SCAN+U single point, 3 runs (64 atoms, 3×3×3 k-mesh, spin-polarised): 31 to 43 s each on 16 vCPUs (AMD EPYC), summing to 1.8 min.", "r²SCAN+U search for the lowest filling of the orbitals (64 atoms, 4 k-points, spin-polarised, light settings): 2.3 min on 16 vCPUs (AMD EPYC).", "r²SCAN+U search for the lowest filling of the orbitals (64 atoms, 4 k-points, spin-polarised, light settings): 58 s on 4 vCPUs (AMD EPYC).", "r²SCAN+U single point, 13 runs: from 8 s (64 atoms, 16 k-points, light settings) to 79 s (128 atoms, 8 k-points, spin-polarised, light settings) on 16 vCPUs, summing to 7.7 min.", "r²SCAN+U relaxation, 4 runs (spin-polarised): from 31 s (64 atoms, 3×3×3 k-mesh, 4 steps) to 94 s (128 atoms, 3×3×3 k-mesh, 2 steps) on 16 vCPUs (AMD EPYC), summing to 3.9 min.", "r²SCAN+U single point with band energies, 2 runs (64 atoms, 54 k-points, spin-polarised): 65 s (bands at 49 k-points) and 69 s (bands at 53 k-points) on 16 vCPUs (AMD EPYC).", "Together these used 4.9 vCPU-hours."]}}